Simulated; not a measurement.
{"formula": "C17H16O5", "space_group": "P-1", "property": "Bader charges", "method": {"name": "r²SCAN+rVV10, with Bader's analysis of the density", "program": "our DFT code", "known_error": "In our tests on over 100 crystals, our DFT code's and VASP's mean charges of an element differed by 0.01 e in the median, and by about 0.3 e at most, in perchlorates, where our DFT code's match a calculation with all the electrons."}, "notes": ["Sites are numbered by element in the order of the structure's list, and are given only where an element's atoms differ by 0.05 e or more.", "A Bader charge is not an oxidation state: in a salt it's usually smaller, and in an alloy it also counts how the atoms share the space.", "Our own script averages the atoms' charges, and gives any maximum of the density on a bond between two like atoms of a non-metal or metalloid to those atoms."], "caution": "The crystal's structure or ground state is in some doubt; see the notes after the results.", "values": {"mean_charges_e": {"C": 0.28, "H": 0.06, "O": -1.17}, "charges_of_unlike_sites_e": {"C1": 0.42, "C2": 1.04, "C3": 0.63, "C4": -0.04, "C5": 0.59, "C6": -0.02, "C7": -0.06, "C8": 0.0, "C9": -0.04, "C10": -0.06, "C11": 0.41, "C12": 0.45, "C13": 0.59, "C14": -0.02, "C15": -0.05, "C16": 1.03, "C17": -0.05, "H1": 0.05, "H2": 0.05, "H3": 0.1, "H4": 0.09, "H5": 0.08, "H6": 0.05, "H7": 0.05, "H8": 0.1, "H9": 0.07, "H10": 0.05, "H11": 0.06, "H12": 0.04, "H13": 0.09, "H14": 0.05, "H15": 0.05, "H16": 0.05}, "mean_basin_volumes_Å3": {"C": 9.5, "H": 6.3, "O": 15.3}}, "structure": {"cell": {"a": 7.408, "b": 7.778, "c": 13.381, "alpha": 81.07, "beta": 88.71, "gamma": 63.7}, "sites": [["C", "2i", 0.1732, 0.2325, 0.4953], ["C", "2i", 0.1654, 0.3113, 0.7635], ["C", "2i", 0.2199, 0.1807, 0.9543], ["C", "2i", 0.244, 0.0394, 0.1322], ["C", "2i", 0.206, 0.2112, 0.6728], ["C", "2i", 0.2337, 0.0255, 0.0333], ["C", "2i", 0.2306, 0.1606, 0.8531], ["C", "2i", 0.2652, 0.8924, 0.218], ["C", "2i", 0.2648, 0.7147, 0.2099], ["C", "2i", 0.2927, 0.9279, 0.3149], ["C", "2i", 0.2434, 0.7422, 0.6727], ["C", "2i", 0.2696, 0.4707, 0.9408], ["C", "2i", 0.2747, 0.0167, 0.7033], ["C", "2i", 0.2907, 0.5789, 0.2954], ["C", "2i", 0.318, 0.7921, 0.4006], ["C", "2i", 0.3015, -0.0261, 0.8158], ["C", "2i", 0.3161, 0.6173, 0.391], ["H", "2i", 0.0854, 0.1502, 0.5059], ["H", "2i", 0.0806, 0.8232, 0.6762], ["H", "2i", 0.1077, 0.3507, 0.4319], ["H", "2i", 0.2418, 0.1716, 0.1504], ["H", "2i", 0.1469, 0.6018, 0.9013], ["H", "2i", 0.2425, 0.6832, 0.1363], ["H", "2i", 0.2944, 0.0647, 0.3213], ["H", "2i", 0.2404, 0.897, 0.0085], ["H", "2i", 0.2908, 0.4425, 0.2873], ["H", "2i", 0.3826, 0.4009, 0.8878], ["H", "2i", 0.3394, 0.8225, 0.4747], ["H", "2i", 0.33, 0.1365, 0.4834], ["H", "2i", 0.3093, 0.6523, 0.7451], ["H", "2i", 0.2787, 0.6526, 0.6135], ["H", "2i", 0.3348, 0.5108, 0.4578], ["H", "2i", 0.3392, 0.5025, 1.0016], ["O", "2i", 0.0768, 0.4883, 0.7567], ["O", "2i", 0.1928, 0.3408, 0.9894], ["O", "2i", 0.1639, 0.3227, 0.5827], ["O", "2i", 0.3288, 0.8776, 0.6447], ["O", "2i", 0.3793, 0.8085, 0.864]], "relaxed_in": "r²SCAN+rVV10", "starting_structure": "a measured one from the Crystallography Open Database"}, "ground_state": {"method": "r²SCAN+rVV10", "program": "our DFT code", "energy_above_hull_meV_per_atom": 275, "magnetic_order": "none"}, "notes_on_the_results": {"notes": ["The remaining notes are on the crystal's structure and ground state.", "The crystal's relaxation moved far from the starting structure.", "Its volume ends 9% smaller than in the measured structure from which it began. The calculation leaves out thermal and zero-point expansion.", "In our tests on crystals of molecules, so narrow a gap in r²SCAN+rVV10 was typically 25 to 40% narrower than HSE06's, which may itself be too narrow."]}, "run_times": {"this_property": ["Our DFT code, r²SCAN+rVV10 single point with Bader charges (76 atoms, 75 k-points): 50 s on 16 vCPUs (Intel Xeon)."]}}